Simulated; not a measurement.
{"formula": "Sr4V2O4(Se2O5)(SeO3)4", "space_group": "Fdd2", "property": "relaxed structure and ground state", "method": {"name": "PBE+U (U = 2.4 eV on V)", "program": "dft", "in_general": "The crystal is relaxed with density functional theory in a plane-wave PAW code, using PBE+U, with spin. That is PBE, a GGA functional, with Dudarev's U of 2.4 eV on V, 2.8 eV on Cr, 3.9 eV on Mn, 3.5 eV on Fe, 3.32 eV on Co, 6.2 eV on Ni, 4.38 eV on Mo and 6.2 eV on W. DFT starts from a learned potential's guess (PET-MAD or PET-OMat) where that lies near the starting structure, and from the starting structure too where the guess goes far. A few collinear magnetic orders are tried wherever a moment survives, and the relaxation keeps the starting symmetry unless such an order, or an order of the orbitals, lowers it. All this is at 0 K, for perfectly ordered crystals, without zero-point energy, spin–orbit coupling or long-range dispersion forces. Each U acts on the metal's d orbitals, made orthogonal to its neighbours' orbitals. The values are those that Wang et al. use (2021, Sci. Rep. 11, 15496), but we refitted V's, Cr's and Fe's to measured enthalpies, since theirs act on other orbitals and are too strong on these. With a U the d electrons can settle in several states. So where a magnetic ion's electrons have a choice of orbitals, or a magnet has little or no gap, the DFT code searches for the lowest state within the cell. Where its orbitals have less symmetry than the crystal, the atoms are free to follow.", "caveats": ["The reference energies of O₂, F₂, Cl₂ and each metal with a U, and most values of U, were fitted to measured formation enthalpies, which may have included this crystal's."]}, "values": {"volume_Å3_per_atom": 16.11, "density_g_per_cm3": 3.94, "formation_energy_eV_per_atom": -2.044, "band_gap_eV": 2.81, "least_direct_gap_eV": 2.81, "magnetic_order": "none"}, "structure": {"cell": {"a": 12.259, "b": 26.124, "c": 13.281}, "sites": [["Sr", "16b", 0.1022, 0.2118, 0], ["Sr", "16b", 0.1218, 0.3734, 0.9721], ["V", "16b", 0.1058, 0.1314, 0.2555], ["Se", "16b", 0.0987, 0.0636, 0.9525], ["Se", "16b", 0.1062, 0.4475, 0.7217], ["Se", "16b", 0.1276, 0.0178, 0.5118], ["O", "8a", 0, 0, 0.4453], ["O", "16b", 0.0141, 0.4222, 0.5282], ["O", "16b", 0.0382, 0.4033, 0.7977], ["O", "16b", 0.0385, 0.2137, 0.5468], ["O", "16b", 0.0446, 0.0533, 0.8348], ["O", "16b", 0.0578, 0.1655, 0.1611], ["O", "16b", 0.0823, 0.0441, 0.6206], ["O", "16b", 0.0714, 0.1541, 0.3951], ["O", "16b", 0.0797, 0.2097, 0.8013], ["O", "16b", 0.0849, 0.329, 0.4634], ["O", "16b", 0.0869, 0.3714, 0.1822]], "relaxed_in": "PBE+U (U = 2.4 eV on V)", "starting_structure": "a measured one from the Crystallography Open Database", "before_relaxation": {"space_group": "Fdd2", "cell": {"a": 12.158, "b": 25.161, "c": 12.859}, "sites": [["Sr", "16b", 0.1094, 0.2143, 0], ["Sr", "16b", 0.1212, 0.3794, 0.9769], ["V", "16b", 0.1055, 0.1305, 0.2555], ["Se", "16b", 0.098, 0.061, 0.9578], ["Se", "16b", 0.1099, 0.4502, 0.7235], ["Se", "16b", 0.1206, 0.0255, 0.5062], ["O", "8a", 0, 0, 0.4412], ["O", "16b", 0.0166, 0.4251, 0.53], ["O", "16b", 0.0352, 0.4066, 0.7971], ["O", "16b", 0.0388, 0.2139, 0.5562], ["O", "16b", 0.0476, 0.0522, 0.8357], ["O", "16b", 0.0553, 0.1654, 0.1604], ["O", "16b", 0.0653, 0.0527, 0.6126], ["O", "16b", 0.0691, 0.1548, 0.3994], ["O", "16b", 0.0763, 0.2198, 0.8026], ["O", "16b", 0.0809, 0.3288, 0.4579], ["O", "16b", 0.0894, 0.3703, 0.1901]]}}, "measured": ["Measured at an unlisted temperature: a = 12.158 Å, b = 25.161 Å and c = 12.859 Å (Yeon et al., Inorganic Chemistry, 2011; COD 4327890). The relaxed volume is 8.1% larger. In the measured cell, the relaxed fractional coordinates put the farthest atom 0.32 Å from its measured place."], "notes_on_the_results": {"notes": ["Relaxed Sr₄V₂O₄(Se₂O₅)(SeO₃)₄: space group Fdd2, 66 atoms in the primitive cell, 16.11 Å³ per atom, 3.94 g/cm³", "Neighbours: Sr1 has 8 O at 2.52 to 2.93 Å [1 more O at 3.31 Å]. Sr2 has 8 O (7 at 2.54 to 2.82 and 1 at 3.17 Å) [1 more O at 3.49 Å]. V has 5 O (2 at 1.65 and 3 at 1.94 to 2.06 Å, the nearest two 110° apart). Se1, Se2 and Se3 have 3 O at 1.69 to 1.86 Å [SeO₃ trigonal pyramid]. O1 has 2 Se at 1.86 Å (123° apart). O2 has 1 Se at 1.75 Å and 1 V at 1.94 Å (Se–O–V 133°). O3 and O8 have 1 Se at 1.75 to 1.76 Å, 1 V at 1.99 to 2.06 Å (Se–O–V 123 to 128°) and 1 Sr at 2.65 to 2.68 Å. O4 and O7 have 1 Se at 1.69 Å and 2 Sr (1 at 2.54 to 2.67 and 1 at 2.87 to 3.17 Å). O5 and O11 have 1 Se at 1.72 to 1.73 Å and 3 Sr at 2.58 to 2.93 Å. O6 and O10 have 1 V at 1.65 Å and 1 Sr at 2.52 to 2.58 Å. O9 has 1 Se at 1.69 Å and 2 Sr at 2.56 and 2.65 Å. The shortest Sr–Se distance is 3.45 Å and Sr–V 3.88 Å.", "DFT ends in this structure both from the starting structure and from a learned potential's guess.", "Formation energy: −2.044 eV per atom, from fcc Sr (space group Fm-3m), V's fitted energy, trigonal Se (space group P3_121) and O₂'s fitted energy.", "Magnetism: no moments survive from a start with parallel spins.", "Occupations of the d shells' natural orbitals, out of 1 for each spin, with U = 2.4 eV on V: V, 0.38, 0.37, 0.32, 0.30, 0.24 in both spins.", "Band gap (PBE+U): 2.81 eV, direct, at Γ."]}, "run_times": {"this_calculation": ["The learned potential PET-OMat, first guess at the structure, which DFT may not use (66 atoms): 19 s on 4 vCPUs (AMD EPYC).", "PBE+U single point, 3 runs (66 atoms): from 20 s (9 k-points, spin-polarised) to 37 s (45 k-points) on 16 vCPUs (AMD EPYC), summing to 87 s.", "PBE+U relaxation, 2 runs (66 atoms, 9 k-points, 10 steps): 39 to 53 s each on 16 vCPUs.", "PBE+U single point with band energies, 2 runs (66 atoms, 45 k-points): 75 s (bands at 4 k-points) and 2.0 min (bands at 41 k-points) on 16 vCPUs (Intel Xeon).", "Together these used 1.7 vCPU-hours."]}}